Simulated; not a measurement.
{"formula": "YBiO3", "space_group": "R3c", "property": "large polarons", "method": {"name": "r²SCAN, by Fröhlich's model and Feynman's solution of it, from the band masses, the Born charges and the vibrations at Γ", "program": "dft", "known_error": "In our tests on six simple semiconductors and halides, the electrons' coupling lay within 20% of the value that follows from measurements in five (listed by Devreese, arXiv:cond-mat/0004497) and was half of it in CuCl (whose measured phonon we took from memory), and holes, edges of d or f bands and compounds of Pb, Bi or Po weren't tested."}, "notes": ["Spin–orbit coupling is left out. Where an edge is made of the levels of Bi, other than s levels, it can change that carrier's mass severalfold, and the other values change with the mass.", "Masses are in electron masses, at the polar phonons' energy from each band edge, and α is the Fröhlich coupling. The model leaves out short-range forces, which can trap a carrier whatever its α.", "Here k is in the reciprocal vectors of the cell that is given.", "The remaining notes are on the crystal's structure and ground state.", "With spin–orbit coupling a gap in r²SCAN is usually too narrow, so it needn't be nearer the real one than the gap without."], "caution": "The crystal's structure or ground state is in some doubt; see the notes after the results.", "values": {"electron_frohlich_coupling": 2.34, "electron_polaron_binding_meV": 142, "electron_polaron_mass_m_e": 1.3, "hole_frohlich_coupling": 4.74, "hole_polaron_binding_meV": 299, "hole_polaron_mass_m_e": 12, "mean_longitudinal_polar_phonon_meV": 59}, "structure": {"cell": {"a": 6.055, "c": 15.025}, "sites": [["Y", "6a", 0, 0, 0], ["Bi", "6a", 0, 0, 0.2119], ["O", "18b", 0.0464, 0.2907, 0.1118]], "relaxed_in": "r²SCAN", "starting_structure": "a calculated one from the Materials Project"}, "ground_state": {"method": "r²SCAN", "program": "dft", "energy_above_hull_meV_per_atom": 65, "magnetic_order": "none"}, "notes_on_the_results": {"notes": ["ε∞ is 4.87 and ε₀ is 24.2, and 1/ε∞ − 1/ε₀, as a mean over directions, is 0.164. The longitudinal polar modes that screen most lie between 44 and 72 meV.", "Electrons, at the zone-boundary point k = (0, 0.5, 1): the conductivity mass is 0.82, and α uses ⟨√m⟩² = 0.85. Summed over the polar modes, α is 2.34, and with a mean phonon of 59 meV the length √(ħ/2mω) is 8.8 Å. The polaron is bound by 142 meV, and its mass is 1.3.", "Holes, at the zone-boundary point k = (0, 0, 1.5): the conductivity mass is 3.4, and α uses ⟨√m⟩² = 3.5, over 2 bands. Summed over the polar modes, α is 4.74, and with a mean phonon of 59 meV the length √(ħ/2mω) is 4.3 Å. The polaron is bound by 299 meV, and its mass is 12. The bands' mixing, which is left out, would make the polaron heavier. So heavy a carrier, with so short a length, may really be a small polaron, which this model doesn't describe. Another valley at a point near k = (0.29, 0, 0.34), 0.12 eV further from the gap, is left out.", "The remaining notes are on the crystal's structure and ground state.", "Another structure of this formula, one built by analogy in space group C2/c, lies 14 meV per atom below the crystal.", "Without spin–orbit coupling, a wide gap in r²SCAN of an oxide of Bi is typically within about 10% of the measured edge of absorption."]}, "run_times": {"this_property": ["r²SCAN DFPT Γ-point phonons, permittivity and Born charges with their ground state (10 atoms, 4×4×4 k-mesh, further k-points of its own for the field's response): 20 s on 16 vCPUs (AMD EPYC).", "r²SCAN single point with band energies, 5 runs (10 atoms, 4×4×4 k-mesh): from 8 s (bands at 11 k-points) to 20 s (bands at 98 k-points) on 4 vCPUs (AMD EPYC), summing to 62 s.", "Together these used 9.5 vCPU-minutes."]}}